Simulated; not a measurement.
{"formula": "Cd3BeTe4", "space_group": "P-43m", "property": "refractive index and optical absorption", "method": {"name": "r²SCAN+rVV10 by independent particles, moved to HSE06's gap, without excitons, local fields, phonons or spin–orbit coupling", "program": "dft", "known_error": "In our tests on 54 crystals with direct gaps over 1.2 eV, it missed the refractive index measured below the gap by 3% on average, while Abbe numbers were about a quarter too high, and absorption near the edge was often only half the measured."}, "notes": ["The onsets share the error of HSE06's gap. In our tests on 150 semiconductors to which it gave 1 to 4 eV, HSE06 missed the measured gap by 0.3 eV on average, and was up to about 1 eV too narrow in ionic ones.", "The remaining notes are on the crystal's structure and ground state.", "The gap in r²SCAN+rVV10 is typically 20 to 30% too narrow, by our tests.", "With spin–orbit coupling a gap in r²SCAN+rVV10 is usually too narrow, so it needn't be nearer the real one than the gap without."], "caution": "Some of these results are doubtful; see the notes after them.", "structure": {"cell": {"a": 6.294}, "sites": [["Cd", "3c", 0, 0.5, 0.5], ["Be", "1a", 0, 0, 0], ["Te", "4e", 0.2278, 0.2278, 0.2278]], "relaxed_in": "r²SCAN+rVV10", "starting_structure": "a calculated one, made by putting other elements into a structure from the Materials Project or the Crystallography Open Database and relaxing it with the learned potential PET-OMat"}, "values": {"refractive_index_at_long_wavelengths": 2.68, "electronic_permittivity": 7.19, "refractive_index_at_589_nm": 3.07, "abbe_number": null, "onset_of_direct_absorption_at_1_per_μm_eV": 2.13, "onset_above_band_gap_eV": 0.03, "onset_of_direct_absorption_at_10_per_μm_eV": 3.11, "direct_absorption_at_589_nm_per_μm": 0.54, "efficiency_of_an_ideal_solar_cell_0.5_μm_thick_by_direct_absorption_percent": 19.4}, "ground_state": {"method": "r²SCAN+rVV10", "program": "dft", "energy_above_hull_meV_per_atom": 30, "magnetic_order": "none"}, "notes_on_the_results": {"notes": ["Every transition is moved up by 0.39 eV, which makes the least direct gap 2.10 eV, as in HSE06. That is also its band gap.", "The transition across r²SCAN+rVV10's least direct gap, at Γ, is allowed: its Kane energy 2|p|²/m is 12.30 eV, as a mean over polarisations. That is summed over the 3 transitions within about 0.03 eV of the lowest.", "Up to 9 eV, the mean ε₂, smoothed, has peaks of 7.7 at 3.5 eV and 17 at 5.0 eV.", "Light of 589 nm lies above the direct gap, so the index there is the real part of a complex one, which we haven't tested and which can change fast with the wavelength. The index rises by 0.2340 from 656 to 486 nm, for an Abbe number of 8.9, which doesn't count, since the crystal absorbs at or near those wavelengths.", "Sunlight (AM1.5G) offers 12.5 mA/cm² above the band gap of 2.10 eV, of which a film 500 nm thick on a mirror, with no reflection at its front, absorbs 11.7. With only the radiative loss of a perfect absorber with that gap, a film's efficiency would be 19.4%.", "Spin–orbit coupling, which is left out, narrows the least direct gap by 0.30 eV, and may move the onsets by as much. The absorption at 589 nm could then be much stronger. A solar cell's efficiency could be far from this one."]}, "run_times": {"this_property": ["HSE06 single point with band energies (8 atoms, 54 k-points, bands at 2 k-points): 27 s on 16 vCPUs (AMD EPYC).", "r²SCAN+rVV10 single point with independent-particle optics, 2 runs (8 atoms, 5×5×5 k-mesh): 12 s (1 k-point for the optics, 16 empty bands) and 52 s (44 empty bands) on 4 vCPUs (AMD EPYC).", "Together these used 11 vCPU-minutes."]}}